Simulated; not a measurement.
{"formula": "AmSe2Cl2", "space_group": "C2/m", "property": "relaxed structure and formation energy", "method": {"name": "r²SCAN+rVV10", "program": "dft", "known_error": "On compounds of Pa to Cm in our tests, with or without rVV10, it missed over 50 measured formation enthalpies by 0.07 to 0.08 eV per atom and 147 volumes by 2.2% on average."}, "notes": ["DFT took every step of the relaxation. No distortion of lower symmetry was looked for, except any that an order of spins or orbitals brings, so the crystal may be unstable against one.", "The values with spin–orbit coupling rest on a further run, with no atom moved and the spins started along c. All the others leave it out. With Pa to Cm we haven't tested the coupling's effect on the formation energy against measurement, and it can differ much between functionals and between programs.", "The hull is built from a list of measured and predicted phases of these elements, in the same method. Most of those were relaxed by a learned potential and then loosely by DFT, which in a few left the potential's cell as it was.", "In our tests the cohesive energies of Th to Cm missed by up to 1 eV per atom.", "The density takes Am's mass number as 243.", "A label such as Se1 counts that element's sites, in the structure's order.", "Our list of phases has no other structure of this formula, so none was compared.", "Nearly all the compounds of Am from which the hull is built are copies of like elements' compounds, so a missing competing phase is likelier than usual.", "A partly filled 5f shell has several states in r²SCAN, and a calculation can end in one that is up to 0.1 eV per atom above the lowest, with another gap and another ranking of the magnetic orders. In our tests against measurement, r²SCAN bound trivalent americium too weakly, by about 0.8 eV for each Am atom, and tetravalent by 0.4. So it can make americium divalent where it really isn't.", "The moments on americium are the spins alone, without the orbital moment. In trivalent americium, the usual kind, the orbital moment cancels the spin, so americium may really have no moment.", "Americium has no stable isotope, so this crystal is radioactive.", "r²SCAN+rVV10 can give a metal moments that are too large, or that the real one lacks, and can choose the wrong order."], "caution": "Some of these results are doubtful; see the notes after them.", "values": {"formation_energy_eV_per_atom": -1.499, "energy_above_hull_meV_per_atom": 129, "cohesive_energy_eV_per_atom": 3.63, "band_gap_eV": 0.0, "states_at_fermi_level_per_eV_per_atom": 0.35, "unenhanced_sommerfeld_coefficient_mJ_per_K2_per_mol_of_atoms": 0.83, "density_g_per_cm3": 5.13, "volume_Å3_per_atom": 30.54, "magnetic_order": "antiferromagnetic", "kind_of_order_is_decided_in_this_method": false, "net_moment_μB_per_formula_unit": 0.0, "formation_energy_with_spin_orbit_eV_per_atom": -1.514, "band_gap_with_spin_orbit_eV": 0.0, "states_at_fermi_level_with_spin_orbit_per_eV_per_atom": 0.6, "dimensions_of_bonding": 2, "is_polar": false, "nearest_neighbours_Å": {"Se–Se": 2.25, "Am–Cl": 2.7}, "neighbours": {"Am": "4 Cl (2 at 2.70 and 2 at 2.77 Å) and 4 Se at 3.06 Å", "Se1": "1 Se at 2.25 Å and 2 Am at 3.06 Å", "Se2": "1 Se at 2.25 Å and 2 Am at 3.06 Å", "Cl": "2 Am at 2.70 and 2.77 Å (99° apart)"}, "lowest_mixture_of_other_formulas": [{"formula": "Am2Cl5", "space_group": "C2/c", "share_of_atoms": 0.56, "formation_energy_eV_per_atom": -2.565, "structure_is_by_analogy": true}, {"formula": "Se", "share_of_atoms": 0.32}, {"formula": "AmSe2", "space_group": "P2_1/c", "share_of_atoms": 0.12, "formation_energy_eV_per_atom": -1.591, "structure_is_by_analogy": true}], "energy_above_that_mixture_meV_per_atom": 129}, "structure": {"cell": {"a": 7.005, "b": 14.041, "c": 6.7, "beta": 112.06}, "sites": [["Am", "4g", 0, 0.1702, 0], ["Se", "4i", 0.1095, 0, 0.3077], ["Se", "4i", 0.2938, 0, 0.0957], ["Cl", "8j", 0.2804, 0.2929, 0.2589]], "relaxed_in": "r²SCAN+rVV10", "before_relaxation": {"source": "a guess, made by putting other elements into another crystal's structure, with its cell estimated from like compounds, by learned potentials and a fit to DFT's volumes", "space_group": "C2/m", "cell": {"a": 6.817, "b": 12.709, "c": 7.219, "beta": 104.12}, "sites": [["Am", "4g", 0, 0.1481, 0], ["Se", "4i", 0.096, 0, 0.3118], ["Se", "4i", 0.3248, 0, 0.1227], ["Cl", "8j", 0.245, 0.2876, 0.2227]]}}, "notes_on_the_results": {"notes": ["The states at the Fermi level are averaged over about 0.1 eV. Its bands overlap so little that this average may be what gives it most of them, so they and the Sommerfeld coefficient are only rough.", "Through its 4 Se and 4 Cl, Am shares a face with 1 Am, and edges with 2 Am.", "The strongest bonds, judged by their lengths, form layers, and the shortest contact between those is Se–Se at 3.46 Å.", "The formation energy is relative to double hcp Am (antiferromagnetic in r²SCAN+rVV10, unlike the real metal), trigonal Se and Cl₂ molecules.", "The magnetic order is undecided, since the lowest states are too close to rank with confidence.", "Any gap is under 0.05 eV, as the valence and conduction bands touch or nearly do. They are at most 0.02 eV apart. r²SCAN puts the filled 5f levels of americium too high and the empty ones too low, which can close a gap. Such salts are usually insulators, so the real crystal may well have a gap.", "With spin–orbit coupling any gap is at most 0.05 eV. Spin–orbit coupling's change in the states at the Fermi level is so large that it may come from a sharp peak in the density of states, and is then unreliable."]}, "run_times": {"relaxation_and_ground_state": ["r²SCAN+rVV10 single point (10 atoms, 40 k-points, spin-polarised): 2.2 min on 4 vCPUs (Intel Xeon).", "r²SCAN+rVV10 single point, 23 runs (spin-polarised, light settings): from 17 s (10 atoms, 120 k-points) to 72 s (20 atoms, 60 k-points) on 16 vCPUs, summing to 13 min.", "r²SCAN+rVV10 relaxation, 4 runs (spin-polarised): from 2.5 min (10 atoms, 135 k-points, 2 steps) to 7.6 min (10 atoms, 120 k-points, 29 steps) on 16 vCPUs, summing to 18 min.", "r²SCAN+rVV10 single point with band energies (20 atoms, 160 k-points, bands at 115 k-points, spin-polarised): 1.9 min on 16 vCPUs (AMD EPYC).", "r²SCAN+rVV10 single point with density of states (20 atoms, 45 k-points, 360-point k-mesh for the density of states, spin-polarised): 1.7 min on 16 vCPUs (Intel Xeon).", "r²SCAN+rVV10+SOC single point with density of states (20 atoms, 45 k-points, 360-point k-mesh for the density of states): 13 min on 16 vCPUs (AMD EPYC).", "r²SCAN+rVV10+SOC single point with band energies (20 atoms, 45 k-points, bands at 10 k-points): 5.8 min on 16 vCPUs (AMD EPYC).", "Together these used 14 vCPU-hours."]}}